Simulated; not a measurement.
{"formula": "SrZrV2O8", "space_group": "P-3m1", "property": "phonon spectrum", "method": {"name": "harmonic phonons by finite displacements in r²SCAN", "program": "Our DFT code for the forces and phonopy 4.13 for the interpolation, with our own scripts for the force constants and sums", "known_error": "In our tests of r²SCAN, 11 of 136 crystals with a measured structure had an imaginary mode, and in 7 crystals whose lowest mode was at 20i to 73i cm⁻¹, VASP's lay within 9 cm⁻¹ of it."}, "notes": ["The force constants are from frozen waves at 4 distinct wavevectors, on a superlattice that is at least 11 Å across.", "The LO–TO splitting is from Born charges and ε∞ found by perturbation theory in our DFT code with r²SCAN.", "The optical frequencies at Γ are without the shift of the longitudinal modes.", "The zone's boundary is listed only where a wave doubles the cell.", "The dispersion's lines are in the reciprocal axes of the conventional cell, and run from Γ up to the wave that doubles the primitive cell. A point with * is interpolated, which is least sure for the lowest branches, and can make a real mode imaginary. At ζ = 0 the longitudinal modes have their shift for that direction.", "A negative frequency is an imaginary one.", "The remaining notes are on the crystal's structure and ground state.", "In our tests on thirteen oxides of pentavalent V, the gap in r²SCAN was from 13% narrower than the measured one to 30% wider, and more often wider."], "caution": "Some of these results are doubtful; see the notes after them.", "values": {"has_imaginary_modes": true, "most_imaginary_frequency_cm-1": -68, "most_imaginary_at": "A", "highest_frequency_cm-1": 1010, "optical_frequencies_at_gamma_cm-1": [-54, -54, 72, 103, 107, 107, 150, 150, 163, 185, 185, 216, 216, 220, 300, 312, 312, 348, 348, 377, 403, 407, 407, 423, 423, 723, 723, 753, 753, 866, 961, 972, 981], "highest_longitudinal_frequency_at_gamma_cm-1": 1010, "frequencies_at_zone_boundary_cm-1": {"A": [-68, -68, 58, 58, 72, 100, 103, 123, 123, 143, 143, 160, 160, 163, 223, 230, 230, 302, 307, 307, 351, 351, 396, 410, 410, 419, 419, 447, 726, 726, 751, 751, 943, 963, 978, 1010], "L": [-62, 38, 65, 77, 109, 115, 130, 149, 167, 177, 184, 190, 194, 208, 237, 241, 243, 267, 267, 294, 303, 339, 353, 366, 398, 424, 425, 446, 730, 757, 799, 865, 890, 960, 972, 996], "M": [-46, -28, 49, 57, 90, 128, 137, 149, 152, 175, 180, 187, 189, 228, 237, 242, 243, 271, 276, 290, 301, 334, 356, 382, 406, 413, 415, 459, 730, 758, 785, 881, 895, 965, 966, 1001]}, "dispersion_cm-1": {"(ζ, 0, 0)": {"ζ = 0": [-54, -47, 0, 0, 0, 72, 103, 107, 107, 150, 150, 163, 185, 185, 216, 220, 284, 300, 312, 328, 348, 348, 377, 403, 407, 421, 423, 423, 723, 753, 753, 866, 949, 961, 972, 981], "ζ = 1/4*": [-48, 14, 31, 41, 91, 95, 128, 137, 138, 156, 165, 173, 185, 186, 199, 224, 281, 293, 297, 315, 330, 343, 363, 385, 407, 415, 418, 447, 727, 755, 771, 870, 918, 967, 969, 994], "ζ = 1/2": [-46, -28, 49, 57, 90, 128, 137, 149, 152, 175, 180, 187, 189, 228, 237, 242, 243, 271, 276, 290, 301, 334, 356, 382, 406, 413, 415, 459, 730, 758, 785, 881, 895, 965, 966, 1001]}, "(ζ, ζ, 0)": {"ζ = 0": [-54, -47, 0, 0, 0, 72, 103, 107, 107, 150, 150, 163, 185, 185, 216, 220, 284, 300, 312, 328, 348, 348, 377, 403, 407, 421, 423, 423, 723, 753, 753, 866, 949, 961, 972, 981], "ζ = 1/3*": [-39, -39, -27, 116, 116, 135, 150, 150, 152, 186, 191, 191, 193, 210, 210, 250, 250, 252, 281, 304, 304, 324, 356, 356, 398, 420, 420, 464, 746, 746, 788, 887, 887, 964, 964, 998], "ζ = 1/2": [-46, -28, 49, 57, 90, 128, 137, 149, 152, 175, 180, 187, 189, 228, 237, 242, 243, 271, 276, 290, 301, 334, 356, 382, 406, 413, 415, 459, 730, 758, 785, 881, 895, 965, 966, 1001]}, "(0, 0, ζ)": {"ζ = 0": [-54, -54, 0, 0, 0, 72, 103, 107, 107, 150, 150, 185, 185, 194, 216, 216, 220, 307, 312, 312, 348, 348, 403, 407, 407, 423, 423, 440, 723, 723, 753, 753, 941, 961, 981, 1010], "ζ = 1/4*": [-61, -61, 36, 36, 64, 72, 103, 116, 116, 146, 146, 172, 172, 181, 222, 224, 224, 304, 310, 310, 349, 349, 400, 408, 408, 421, 421, 444, 724, 724, 752, 752, 942, 962, 980, 1010], "ζ = 1/2": [-68, -68, 58, 58, 72, 100, 103, 123, 123, 143, 143, 160, 160, 163, 223, 230, 230, 302, 307, 307, 351, 351, 396, 410, 410, 419, 419, 447, 726, 726, 751, 751, 943, 963, 978, 1010]}}, "density_of_states": {"bin_width_cm-1": 100, "percent_of_modes": [9, 25, 15, 14, 11, 0, 0, 9, 4, 10, 0], "percent_imaginary": 3.9}, "mean_frequency_cm-1": null, "zero_point_energy_meV_per_atom": null, "vibrational_entropy_J_per_K_mol_atoms": null, "isochoric_heat_capacity_J_per_K_mol_atoms": null}, "structure": {"cell": {"a": 5.61, "c": 6.902}, "sites": [["Sr", "1a", 0, 0, 0], ["Zr", "1b", 0, 0, 0.5], ["V", "2d", "1/3", "2/3", 0.2285], ["O", "2d", "1/3", "2/3", 0.9921], ["O", "6i", 0.1637, 0.8363, 0.3062]], "relaxed_in": "r²SCAN", "starting_structure": "a calculated one from the Alexandria database"}, "ground_state": {"method": "r²SCAN", "program": "our DFT code", "energy_above_hull_meV_per_atom": 18, "magnetic_order": "none"}, "notes_on_the_results": {"notes": ["There are imaginary modes at 4 of the 4 wavevectors that were calculated. The lowest calculated mode is 68i cm⁻¹ at A. It has 59% of its kinetic energy on Sr and 39% on O, and moves the atoms mostly perpendicular to c. Sr moves furthest. So the crystal would distort at 0 K, unless zero-point motion prevents it. Heat can make such a structure stable, which harmonic phonons can't show.", "The sums over the modes don't count as values, since they need every mode to be real. With every imaginary mode, which is 3.9% of all, taken as a real one of the same size, the sums over the zone give a mean frequency of 371 cm⁻¹, a zero-point energy of 69.0 meV per atom, and at 298 K an entropy of 23.2 and a heat capacity of 18.7 J/(K·mol of atoms). The lowest gap in the spectrum runs from 464 to 723 cm⁻¹."]}, "run_times": {"this_property": ["Our DFT code, r²SCAN single point (12 atoms, 144 k-points): 12 s on 4 vCPUs (Intel Xeon).", "Our DFT code, r²SCAN single point, 41 runs: from 7 s (12 atoms, 144 k-points) to 41 s (24 atoms, 72 k-points) on 16 vCPUs, summing to 13 min.", "Our DFT code, r²SCAN DFPT permittivity and Born charges with their ground state (12 atoms, 4×4×4 k-mesh, further k-points of its own for the field's response): 7 s on 16 vCPUs (AMD EPYC).", "phonopy, phonon spectrum and thermal properties from given force constants (12 atoms): 9 s on 4 vCPUs (Intel Xeon).", "phonopy, phonon density of states from given force constants (12 atoms): 4 s on 4 vCPUs (Intel Xeon).", "phonopy, phonon dispersion from given force constants (12 atoms): 1 s on 4 vCPUs (Intel Xeon).", "Together these used 3.7 vCPU-hours."]}}